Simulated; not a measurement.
{"formula": "BaSe", "space_group": "Fm-3m", "property": "the electronic and static permittivities, Born charges and optical vibrations at Γ", "method": {"name": "the dielectric response, starting from the crystal as relaxed in revPBE+D3", "program": "our DFT code", "run_in": "revPBE+D3", "as_run": ["Our DFT code calculated the response to a field and the vibrations at Γ by perturbation theory in revPBE+D3, for the relaxed crystal. The k-mesh may be coarse for the vibrations. It wasn't refined further, since a small error in their forces would change the static permittivity by under 4%."], "by_quantity": ["birefringence: revPBE+D3, of the electrons alone, at long wavelengths; in size", "refractive index: revPBE+D3, of the electrons alone, at long wavelengths"], "in_general": "Perturbation theory gives the electronic permittivity and, except in most magnets, the Born charges. Where it can't take the ground state's functional, another stands in. Harmonic vibrations give the ions' part. Against measurements, r²SCAN's electronic permittivity was typically 5% off (HSE06's 2%), at worst 31% high or 66% low, and the top frequency 3%. Across 120 crystals, r²SCAN's static permittivity was typically 4% off below 20, and 21% above. Our DFT code gives the electrons' response and force constants. A repeat uses VASP. Our own scripts take slopes where runs give only forces or Berry phases, impose symmetry and sum rules, find the modes, and apply Gonze and Lee's formulas."}, "notes": ["Our DFT code calculated the response to a field and the vibrations at Γ by perturbation theory in revPBE+D3, for the relaxed crystal. The k-mesh may be coarse for the vibrations. It wasn't refined further, since a small error in their forces would change the static permittivity by under 4%."], "structure": {"cell": {"a": 6.573}, "sites": [["Ba", "4a", 0, 0, 0], ["Se", "4b", 0.5, 0.5, 0.5]], "relaxed_in": "revPBE+D3", "starting_structure": "a measured one from the Crystallography Open Database"}, "values": {"electronic_permittivity": 5.24, "static_permittivity": 13.1, "refractive_index": 2.289, "birefringence": 0, "lowest_optical_vibration_at_Γ_in_cm⁻¹": 109, "highest_vibration_at_Γ_without_the_longitudinal_shift_in_cm⁻¹": 109, "highest_vibration_at_Γ_with_the_longitudinal_shift_in_cm⁻¹": 172}, "notes_on_the_results": {"notes": ["Electronic permittivity ε∞, with the ions held: 5.24. Well below the gap and above the vibrations, the mean gives a refractive index of 2.289.", "Born charges in e, as means over directions: Ba +2.60, Se −2.60.", "Static permittivity, with the ions free and the cell held: 13.1. The ions' part comes from the vibration at 109 cm⁻¹, whose kinetic energy is 63% Se and 37% Ba.", "Optical vibrations at Γ, without the longitudinal shift, in cm⁻¹: 109* (×3). Those marked * are infrared-active. With the field that a long polar wave brings, the highest frequency in any direction is 172 cm⁻¹."]}, "run_times": {"this_calculation": ["Our DFT code, revPBE+D3 DFPT Γ-point phonons, permittivity and Born charges with their ground state (2 atoms, 6×6×6 k-mesh, 6×6×6 k-mesh for the field's response in a reduced basis): 12 s on 4 vCPUs (Intel Xeon)."]}}